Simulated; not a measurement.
{"material": "Bi₂Se₃ on GeI₂", "family": "stacked monolayers of unlike semiconductors", "design": {"first": "GeI2", "second": "Bi2Se3"}, "what": "The band offsets of one monolayer on another. The barrier for an electron is the second sheet's conduction edge less the first's, and for a hole the first's valence edge less the second's. Where a sheet's two faces are of different elements, the one named last faces the other sheet. A polar sheet's free structure may be given either way up. No sheet's stability was tested. Structures are Cartesian, in Å.", "method": "The programs are VASP 6.6.1 (our patched build r9) and our DFT code, both without spin polarisation. Each free sheet is relaxed in r²SCAN+rVV10 in VASP, within its structure type, after a rough relaxation in PBEsol. Its band edges against the vacuum are from HSE06 in VASP, plus a shift by spin–orbit coupling. Its r²SCAN edges, which are given for comparison, are also VASP's, without the coupling. For GeI₂, the spin–orbit shift is from r²SCAN in VASP. For Bi₂Se₃, the spin–orbit shift is the difference between HSE06's bands with and without the coupling, in our DFT code. That sheet's bands are then interpolated onto a finer k-mesh, with the help of r²SCAN's bands with the coupling, also from our DFT code. A slightly strained common cell gives the spacing, the binding and the dipole that joining makes, which is added to the offsets. The stack is relaxed in r²SCAN+rVV10 in VASP, with no dipole correction. Its binding and dipole are from single points in r²SCAN+rVV10 in our DFT code, with a dipole correction and without spin–orbit coupling. The common cell stands for a twisted or incommensurate stack, on which the spacing and binding depend. The sheets' mixing of states and screening of each other are left out, as are excitons, and an alloy is one ordered cell. The check against measurements used only VASP, with spin–orbit shifts from r²SCAN, so the steps in our DFT code are untested against measurement.", "check_against_measurements": {"summary": "No barrier for electrons was scored against a measurement in this family. Five between dichalcogenides of Mo, W or Pt were missed by 0.07 eV on average (Baranowski 2017, Li 2021, Catanzaro 2023, Zhao 2024, Zhang 2025). The one that was found for another sheet, from MoS₂ into BN, is converted from two measurements for holes that disagree (Xing 2020, Huberich 2026), and the calculation is 1.3 eV under their mean. The barrier for holes failed its check, mostly through doubtful measurements that it missed by up to 2.8 eV, as from WSe₂ into SnS₂ (Zribi 2019). It was 0.4 to 0.5 eV too small into BN from three dichalcogenides (Ulstrup 2019, Sushko 2020, Magorrian 2022), and 0.4 too large from MoSe₂ into PbI₂ (Xiao 2020). From WS₂ into GaS it is 0.97 eV, against 0.58 for stoichiometric GaS and 0.92 for a sulphur-poor film (Lu 2021). The least change below is a guess from those misses. No binding energy was checked.", "properties": {"barrier for electrons": {"bar": "unchecked", "least_change_taken_as_resolved": "0.6 eV"}}, "failed": {"barrier for holes": "an error in a change of 1.12 eV, against a bar of 0.35 and 1.07 for predicting no change, mostly through three doubtful measurements among nine"}}, "caution": "Some of these results are doubtful; see the notes after them.", "first": {"name": "GeI2", "formula": "GeI2", "structure_type": "octahedra, like CdI₂", "edges_against_the_facing_vacuum_eV": {"r2SCAN": {"valence": -6.037, "conduction": -3.591}, "HSE06": {"valence": -6.323, "conduction": -3.517}, "HSE06_with_spin_orbit_shift": {"valence": -6.225, "conduction": -3.56}}, "edges_in_this_cell's_zone": ["0.31 Å⁻¹ from Γ", "Γ"], "gap_eV": 2.665, "least_direct_gap_eV": 3.06, "vacuum_rise_from_far_to_facing_side_eV": -0.0, "before_relaxing": {"symbols": ["I", "Ge", "I"], "cell": [[3.7037, 0.0, 0.0], [-1.85185, 3.207498, 0.0], [0.0, 0.0, 16.922763]], "positions": [[-0.0, 2.138332, 7.0], [0.0, 0.0, 8.461381], [1.85185, 1.069166, 9.922763]]}, "relaxed": {"symbols": ["I", "Ge", "I"], "cell": [[4.22701, 0.0, 0.0], [-2.113505, 3.660698, 0.0], [0.0, 0.0, 17.496438]], "positions": [[-0.0, 2.440465, 7.0], [-0.0, 0.0, 8.748219], [2.113505, 1.220233, 10.496438]]}}, "second": {"name": "Bi2Se3", "formula": "Bi2Se3", "structure_type": "five planes, like Bi₂Te₃", "edges_against_the_facing_vacuum_eV": {"r2SCAN": {"valence": -6.202, "conduction": -4.97}, "HSE06": {"valence": -6.421, "conduction": -4.964}, "HSE06_with_spin_orbit_shift": {"valence": -6.317, "conduction": -5.525}}, "edges_in_this_cell's_zone": ["0.41 Å⁻¹ from Γ", "Γ"], "gap_eV": 0.792, "least_direct_gap_eV": 1.094, "vacuum_rise_from_far_to_facing_side_eV": -0.0, "before_relaxing": {"symbols": ["Se", "Bi", "Se", "Bi", "Se"], "cell": [[4.23, 0.0, 0.0], [-2.115, 3.663287, 0.0], [0.0, 0.0, 19.64]], "positions": [[0.0, 0.0, 7.0], [0.0, 2.442192, 8.41], [2.115, 1.221096, 9.82], [0.0, 0.0, 11.23], [0.0, 2.442192, 12.64]]}, "relaxed": {"symbols": ["Se", "Bi", "Se", "Bi", "Se"], "cell": [[4.131116, 0.0, 0.0], [-2.065558, 3.577652, 0.0], [0.0, 0.0, 21.00581]], "positions": [[0.0, 0.0, 7.0], [0.0, 2.385101, 8.558279], [2.065558, 1.192551, 10.502905], [-0.0, 0.0, 12.447531], [0.0, 2.385101, 14.00581]]}}, "alignment": "type I, with both carriers lowest in Bi₂Se₃", "barriers_from_first_into_second_eV": {"electron": -1.872, "hole": -0.001}, "stack": {"principal_strains": [[-0.0113, -0.0113], [0.0117, 0.0117]], "spacing_A": 3.552, "rigid_binding_meV_per_A2": 11.7, "rise_of_second_sheet_by_the_dipole_eV": 0.093, "before_relaxing": {"symbols": ["I", "Ge", "I", "I", "Ge", "I", "I", "Ge", "I", "I", "Ge", "I", "I", "Ge", "I", "I", "Ge", "I", "I", "Ge", "I", "Se", "Bi", "Se", "Bi", "Se", "Se", "Bi", "Se", "Bi", "Se", "Se", "Bi", "Se", "Bi", "Se", "Se", "Bi", "Se", "Bi", "Se", "Se", "Bi", "Se", "Bi", "Se", "Se", "Bi", "Se", "Bi", "Se", "Se", "Bi", "Se", "Bi", "Se"], "cell": [[11.057489, 0.0, 0.0], [-5.528744, 9.576067, 0.0], [0.0, 0.0, 27.976248]], "positions": [[4.738924, 0.912006, 7.0], [7.108386, 1.36801, 8.748219], [5.528745, 3.192022, 10.496438], [3.949104, 5.016035, 7.0], [6.318566, 5.472038, 8.748219], [4.738924, 7.296051, 10.496438], [0.789821, 2.280016, 7.0], [3.159283, 2.736019, 8.748219], [1.579641, 4.560032, 10.496438], [3.159284, 9.120064, 7.0], [0.0, 0.0, 8.748219], [9.477848, 1.824013, 10.496438], [1e-06, 6.384045, 7.0], [2.369463, 6.840048, 8.748219], [0.789821, 8.66406, 10.496438], [7.898207, 3.648026, 7.0], [-0.78982, 4.104029, 8.748219], [-2.369462, 5.928041, 10.496438], [-3.949102, 7.752054, 7.0], [-1.579641, 8.208057, 8.748219], [2.369462, 0.456003, 10.496438], [8.208207, 2.906019, 20.976248], [6.628566, 1.082007, 19.417969], [5.838745, 3.362022, 17.473343], [8.208207, 2.906019, 15.528717], [6.628566, 1.082007, 13.970438], [5.048924, 5.642038, 20.976248], [3.469283, 3.818026, 19.417969], [2.679462, 6.098041, 17.473343], [5.048924, 5.642038, 15.528717], [3.469283, 3.818026, 13.970438], [4.259103, 1.53801, 20.976248], [-2.849282, 9.290064, 19.417969], [1.889641, 1.994012, 17.473343], [4.259103, 1.53801, 15.528717], [-2.849282, 9.290064, 13.970438], [1.889642, 8.378057, 20.976248], [0.310001, 6.554045, 19.417969], [-0.47982, 8.83406, 17.473343], [1.889642, 8.378057, 15.528717], [0.310001, 6.554045, 13.970438], [1.099821, 4.274029, 20.976248], [-0.47982, 2.450016, 19.417969], [-1.269641, 4.730032, 17.473343], [1.099821, 4.274029, 15.528717], [-0.47982, 2.450016, 13.970438], [0.31, 0.17, 20.976248], [4.259104, 7.922054, 19.417969], [8.998027, 0.626003, 17.473343], [0.31, 0.17, 15.528717], [4.259104, 7.922054, 13.970438], [-2.059461, 7.010048, 20.976248], [7.418387, 5.186035, 19.417969], [6.628566, 7.466051, 17.473343], [-2.059461, 7.010048, 15.528717], [7.418387, 5.186035, 13.970438]]}, "relaxed": {"symbols": ["I", "Ge", "I", "I", "Ge", "I", "I", "Ge", "I", "I", "Ge", "I", "I", "Ge", "I", "I", "Ge", "I", "I", "Ge", "I", "Se", "Bi", "Se", "Bi", "Se", "Se", "Bi", "Se", "Bi", "Se", "Se", "Bi", "Se", "Bi", "Se", "Se", "Bi", "Se", "Bi", "Se", "Se", "Bi", "Se", "Bi", "Se", "Se", "Bi", "Se", "Bi", "Se", "Se", "Bi", "Se", "Bi", "Se"], "cell": [[11.057489, 0.0, 0.0], [-5.528744, 9.576067, 0.0], [0.0, 0.0, 28.046098]], "positions": [[4.735698, 0.913407, 7.0], [7.11552, 1.368382, 8.778651], [5.532659, 3.192305, 10.566128], [3.951067, 5.01973, 7.001255], [6.312537, 5.47684, 8.772912], [4.752475, 7.279754, 10.521028], [0.789602, 2.279429, 7.001558], [3.154829, 2.729311, 8.774966], [1.574149, 4.55858, 10.56354], [3.158317, 9.117723, 7.000814], [0.000534, 0.001903, 8.763455], [9.460291, 1.813448, 10.542895], [-0.00083, 6.38326, 7.004315], [2.372033, 6.842592, 8.771344], [0.790991, 8.662977, 10.561585], [7.901444, 3.644812, 7.000106], [-0.788916, 4.102465, 8.773331], [-2.356061, 5.937717, 10.549815], [-3.948822, 7.753155, 7.001762], [-1.580525, 8.206304, 8.770057], [2.360741, 0.475059, 10.521886], [8.207239, 2.907342, 21.04576], [6.62867, 1.080014, 19.511137], [5.838709, 3.361793, 17.569228], [8.204611, 2.906183, 15.634772], [6.632882, 1.085945, 14.085401], [5.047327, 5.643133, 21.044899], [3.467093, 3.819808, 19.509454], [2.679398, 6.100119, 17.577396], [5.049115, 5.634424, 15.640908], [3.469766, 3.8165, 14.085249], [4.260925, 1.536942, 21.045087], [-2.849084, 9.290274, 19.508294], [1.892073, 1.994314, 17.572155], [4.264192, 1.542788, 15.636476], [-2.842799, 9.273072, 14.119497], [1.888828, 8.379828, 21.045253], [0.310573, 6.552737, 19.506051], [-0.48161, 8.834825, 17.573129], [1.884287, 8.379077, 15.63541], [0.307434, 6.551522, 14.081455], [1.101416, 4.272628, 21.046098], [-0.479966, 2.450517, 19.507319], [-1.270194, 4.72636, 17.576391], [1.100456, 4.275663, 15.631833], [-0.464654, 2.459621, 14.102132], [0.311577, 0.169814, 21.045538], [4.25871, 7.921087, 19.507282], [8.998765, 0.627148, 17.572037], [0.30904, 0.172965, 15.652362], [4.248638, 7.934893, 14.120124], [-2.06188, 7.009249, 21.045951], [7.42043, 5.187566, 19.509598], [6.62793, 7.465774, 17.571098], [-2.05531, 7.007042, 15.639638], [7.405066, 5.181664, 14.096259]]}}, "notes_on_the_results": {"warnings": ["One barrier is too near zero for this method to settle the type of alignment."]}, "run_times": ["HSE06 bands of a free sheet in our DFT code, on 12×12 k-points (5 atoms): 28 s on 16 vCPUs (Intel Xeon).", "HSE06 bands of a free sheet with spin–orbit coupling in our DFT code, on 12×12 k-points (5 atoms): 960 s on 16 vCPUs (Intel Xeon).", "r²SCAN bands of a free sheet with spin–orbit coupling in our DFT code, on 24×24 k-points (5 atoms): 79 s on 16 vCPUs (Intel Xeon).", "single point in r²SCAN+rVV10, in our DFT code, 3 runs (21 to 56 atoms): 31 to 42 s each on 8 vCPUs (AMD EPYC, Intel Xeon)."]}